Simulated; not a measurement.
{"formula": "Sr5Ta4O15", "space_group": "P-3c1", "property": "spin–orbit splittings at the band edges", "method": {"name": "r²SCAN with spin–orbit coupling", "program": "dft", "known_error": "In our tests on 11 semiconductors with no atom heavier than tellurium, r²SCAN's split-off energies were typically 5% under the measured ones (in Carrier and Wei, arXiv:cond-mat/0403409), while its gaps are usually too narrow, and its spin splittings have had only one test against measurement (Sakano et al., arXiv:1205.3005)."}, "notes": ["The bands, and so the gap, were made self-consistent with spin–orbit coupling, with no atom moved.", "The crystal has an inversion, which with time reversal keeps every level twofold, so no band's spins are split.", "Coordinates of k are in the reciprocal axes of the conventional cell.", "The remaining notes are on the crystal's structure and ground state.", "In a wide-gap oxide of Ti, V, Nb, Ta, Mo or W, the gap in r²SCAN is typically 0 to 15% below the measured edge of absorption, by our tests."], "caution": "The crystal's structure or ground state is in some doubt; see the notes after the results.", "structure": {"cell": {"a": 5.661, "c": 23.057}, "sites": [["Sr", "2a", 0, 0, 0.25], ["Sr", "4d", "1/3", "2/3", 0.0281], ["Sr", "4d", "1/3", "2/3", 0.3601], ["Ta", "4c", 0, 0, 0.0921], ["Ta", "4d", "1/3", "2/3", 0.1978], ["O", "6f", 0.4594, 0, 0.25], ["O", "12g", 0.1012, 0.3317, 0.4439], ["O", "12g", 0.1209, 0.3304, 0.6546]], "relaxed_in": "r²SCAN", "starting_structure": "a calculated one from the Materials Project"}, "values": {"r²SCAN_gap_without_the_coupling_eV": 3.94, "r²SCAN_gap_with_the_coupling_eV": 3.84, "valence_top_at": "near k = (0, 0.38, 0.25)", "conduction_bottom_at": "Γ", "valence_spin_splitting_meV": 0, "valence_spin_splitting_coefficient_α_eV_Å": 0, "conduction_spin_splitting_meV": 0, "conduction_spin_splitting_coefficient_α_eV_Å": 0}, "measured": ["Measured on Sr5Ta4O15 (P-3m1): band gap 4.51 eV (powder, optical absorption).", "Measured on Sr5Ta4O15 (hexagonal, P-3m1): band gap 4.75 eV (powder)."], "ground_state": {"method": "r²SCAN", "program": "dft", "energy_above_hull_meV_per_atom": 0, "magnetic_order": "none"}, "notes_on_the_results": {"notes": ["Without the coupling, neither edge is a threefold level that lies clear of the other bands, so no split-off energy is given.", "The remaining notes are on the crystal's structure and ground state.", "Learned potentials relaxed some other structures of this formula and put them higher, and DFT didn't calculate them, so one may still be lower."]}, "run_times": {"this_property": ["r²SCAN+SOC single point with band energies (48 atoms, 16 k-points, with a search for the band edges over many further k-points): 40 s on 16 vCPUs (AMD EPYC)."]}}